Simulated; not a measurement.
{"formula": "Ca5Ga2Al", "space_group": "I4/mcm", "property": "relaxed structure and formation energy", "method": {"name": "r²SCAN", "program": "dft", "known_error": "On alloys and other crystals with few anions or none in our tests, it missed measured formation enthalpies by 0.05 eV per atom and volumes by 1.5% on average. Its competing phases and elements may have used any of our builds. Put on one zero, their energies agreed within 0.13 meV per atom in nine of ten, but about one magnetic run in fifty ended in another state."}, "notes": ["A learned potential took the relaxation's first steps, and DFT finished it. No distortion of lower symmetry was looked for, except any that an order of spins or orbitals brings, so the crystal may be unstable against one.", "The hull is built from a list of measured and predicted phases of these elements, in the same method. Most of those were relaxed by a learned potential and then loosely by DFT, which in a few left the potential's cell as it was.", "The states at the Fermi level are averaged over about 0.1 eV.", "A label such as Ca1 counts that element's sites, in the structure's order.", "The formation energy is relative to fcc Ca, α-Ga and fcc Al.", "Our list of phases has no other structure of this formula, so none was compared."], "caution": "Some of these results are doubtful; see the notes after them.", "values": {"formation_energy_eV_per_atom": -0.366, "energy_above_hull_meV_per_atom": 14, "cohesive_energy_eV_per_atom": 2.83, "band_gap_eV": 0.0, "states_at_fermi_level_per_eV_per_atom": 0.54, "unenhanced_sommerfeld_coefficient_mJ_per_K2_per_mol_of_atoms": 1.28, "density_g_per_cm3": 2.55, "volume_Å3_per_atom": 29.89, "magnetic_order": "ferromagnetic", "kind_of_order_is_decided_in_this_method": false, "net_moment_μB_per_formula_unit": 0.12, "dimensions_of_bonding": 3, "is_polar": false, "nearest_neighbours_Å": {"Ga–Ga": 2.46, "Ca–Ga": 3.17, "Ca–Al": 3.36}, "neighbours": {"Ca1": "4 Ga at 3.25 Å, 8 Ca at 3.62 Å and 2 Al at 3.73 Å", "Ca2": "3 Ga (2 at 3.17 and 1 at 3.20 Å), 2 Al at 3.36 Å and 11 Ca at 3.61 to 4.32 Å", "Ga": "1 Ga at 2.46 Å and 8 Ca (4 at 3.17, 2 at 3.20 and 2 at 3.25 Å)", "Al": "10 Ca (8 at 3.36 and 2 at 3.73 Å)"}, "lowest_mixture_of_other_formulas": [{"formula": "Ca28Ga11", "space_group": "Imm2", "share_of_atoms": 0.7, "formation_energy_eV_per_atom": -0.362, "structure_is_from": "the Materials Project"}, {"formula": "CaAl2", "space_group": "Fd-3m", "share_of_atoms": 0.188, "formation_energy_eV_per_atom": -0.363, "structure_is_from": "the Materials Project"}, {"formula": "Ca8Ga7", "space_group": "P2_13", "share_of_atoms": 0.113, "formation_energy_eV_per_atom": -0.519, "structure_is_by_analogy": true}], "energy_above_that_mixture_meV_per_atom": 14}, "structure": {"cell": {"a": 8.008, "c": 14.913}, "sites": [["Ca", "4c", 0, 0, 0], ["Ca", "16l", 0.1789, 0.6789, 0.1416], ["Ga", "8h", 0.3916, 0.8916, 0], ["Al", "4a", 0, 0, 0.25]], "relaxed_in": "r²SCAN", "before_relaxation": {"source": "a calculated one from the Alexandria database", "space_group": "I4/mcm", "cell": {"a": 8.026, "c": 14.865}, "sites": [["Ca", "4c", 0, 0, 0], ["Ca", "16l", 0.1767, 0.6767, 0.1431], ["Ga", "8h", 0.389, 0.889, 0], ["Al", "4a", 0, 0, 0.25]]}}, "notes_on_the_results": {"notes": ["The relaxed crystal is itself among the listed phases, one from Alexandria.", "The magnetic order is undecided, since the lowest states are too close to rank with confidence. DFT often gives a metal weak moments that the real one lacks, so this one's may not be real."]}, "run_times": {"relaxation_and_ground_state": ["The learned potential PET-MAD, first guess at the structure, which DFT may not use (16 atoms): 12 s on 4 vCPUs (AMD EPYC).", "r²SCAN single point, 6 runs (16 atoms): from 11 s (75 k-points, light settings) to 27 s (75 k-points, spin-polarised, light settings) on 4 vCPUs (AMD EPYC), summing to 2.2 min.", "r²SCAN single point, 6 runs (spin-polarised): from 14 s to 48 s (both of those: 16 atoms, 75 k-points, light settings) on 16 vCPUs (AMD EPYC), summing to 2.7 min.", "r²SCAN relaxation (16 atoms, 75 k-points, spin-polarised, 5 steps): 24 s on 16 vCPUs (AMD EPYC).", "r²SCAN single point with band energies (16 atoms, 200 k-points, bands at 61 k-points, spin-polarised): 58 s on 16 vCPUs (AMD EPYC).", "Together these used 74 vCPU-minutes."]}}